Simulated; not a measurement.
{"formula": "CeFe2Br8", "space_group": "C2/m", "property": "electric field gradients and quadrupole couplings", "method": {"name": "r²SCAN+U+rVV10 (U = 2.5 eV on Fe)", "program": "dft", "known_error": "In our tests on 74 crystals, none a known magnet or with a U, 83 quadrupole couplings lay typically 10% from the measured ones, but small ones can be far off, and in four salts with nearly degenerate d orbitals Fe's Mössbauer splittings were mostly 1.6 to 3 times too large."}, "notes": ["The gradients are for atoms at rest. Vzz is the tensor's principal value of largest size. A coupling is the size of eQVzz/h, for the isotope's tabulated quadrupole moment Q (Stone, IAEA, INDC(NDS)-0833, 2021). A site's number counts its element's sites in the structure's order.", "Spin–orbit coupling is left out, which can move the gradients at and beside Ce. In our tests it moved some heavy elements' by next to nothing, and Bi's in Bi₂Se₃ by over half.", "The gradients are those of the magnetic state, whose order, uneven filling of the orbitals or slight distortion can give a site a gradient or an asymmetry that the structure's symmetry forbids. Where it makes a site's atoms differ, the largest is given. An NQR line leaves out the hyperfine field of that order, which would split it.", "The remaining notes are on the crystal's structure and ground state.", "r²SCAN leaves the 4f electron of trivalent Ce at the Fermi level, which can make an insulator a metal. A partly filled 4f shell has several states in r²SCAN, and a calculation can end in one that is up to 0.1 eV per atom above the lowest.", "Beside the open 4f shell of trivalent Ce, Eu or Yb, the gap in r²SCAN+U+rVV10 usually opens at the 4f levels, and was 4 to 8 times too narrow in our tests on five oxides.", "r²SCAN+U+rVV10 can choose the wrong magnetic order, or give one to a crystal that really has none."], "caution": "Some of these results are doubtful; see the notes after them.", "structure": {"cell": {"a": 13.714, "b": 7.885, "c": 6.492, "beta": 91.27}, "sites": [["Ce", "2a", 0, 0, 0], ["Fe", "4i", 0.1812, 0, 0.6243], ["Br", "4i", 0.1748, 0, 0.2419], ["Br", "4i", 0.342, 0, 0.745], ["Br", "8j", 0.0834, 0.2451, 0.7443]], "relaxed_in": "r²SCAN+U+rVV10 (U = 2.5 eV on Fe)", "starting_structure": "a calculated one from the Alexandria database"}, "values": {"sites": {"Ce": {"Vzz_1e21_V_per_m2": null}, "Fe": {"Vzz_1e21_V_per_m2": 13.2, "asymmetry": 0.32}, "Br1": {"Vzz_1e21_V_per_m2": 18.1, "asymmetry": 0.62, "Vzz_axis": "at 15° to its shortest bond (to Fe)", "isotope": "79Br", "quadrupole_coupling_size_MHz": 135, "highest_NQR_line_MHz": 71.7}, "Br2": {"Vzz_1e21_V_per_m2": 20.5, "asymmetry": 0.08, "Vzz_axis": "towards a neighbouring Fe", "isotope": "79Br", "quadrupole_coupling_size_MHz": 153, "highest_NQR_line_MHz": 76.6}, "Br3": {"Vzz_1e21_V_per_m2": -12.8, "asymmetry": 0.92, "Vzz_axis": "at 89° to its shortest bond (to Fe)", "isotope": "79Br", "quadrupole_coupling_size_MHz": 95.2, "highest_NQR_line_MHz": 54.0}}}, "ground_state": {"method": "r²SCAN+U+rVV10", "program": "dft", "energy_above_hull_meV_per_atom": 106, "magnetic_order": "antiferromagnetic"}, "notes_on_the_results": {"notes": ["In 10²¹ V/m², Vzz comes out as +7.1 (asymmetry 0.19) at Ce. That isn't given as a value, since the f shell may be partly filled, and this calculation can't be relied on for which of its orbitals are filled.", "By Löwdin's projections, Br1's p orbital along the axis of Vzz holds 1.71 electrons, and the two across it 1.84 each on average; Br2's p orbital along the axis of Vzz holds 1.73 electrons, and the two across it 1.91 each on average; Br3's p orbital along the axis of Vzz holds 1.85 electrons, and the two across it 1.74 each on average. These counts move charge from anions to cations, so they compare only between sites with like neighbours, and to about 0.03 electron. In our tests an imbalance of under 0.2 electron followed the gradient poorly.", "Where the asymmetry is near 1, Vzz's sign and axis say little.", "The remaining notes are on the crystal's structure and ground state.", "The crystal's relaxation moved far from the starting structure.", "The electrons with a U may settle in several states, and this is the lowest that a search found in this cell."]}, "run_times": {"this_property": ["r²SCAN+U+rVV10 single point with electric field gradients (22 atoms, 72 k-points, spin-polarised): 94 s on 16 vCPUs (Intel Xeon).", "r²SCAN+U+rVV10 single point (22 atoms, 72 k-points, spin-polarised): 2.9 min on 16 vCPUs (Intel Xeon).", "Together these used 71 vCPU-minutes."]}}